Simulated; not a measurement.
{"formula": "CdBiSb", "space_group": "P1", "property": "Mössbauer parameters", "of": {"nucleus": "121Sb"}, "method": {"name": "r²SCAN+rVV10", "program": "dft", "known_error": "In our tests its isomer shifts missed 16 measured ones by 0.5 mm/s on average, and its quadrupole couplings missed 83 measured ones of various elements, three of them Sb's, by 10% in the median."}, "notes": ["The parameters are for atoms at rest. Velocities are for the γ ray of 37.13 keV. The coupling is eQVzz, for the ground level's tabulated quadrupole moment Q of −543 mb (Stone, IAEA, INDC(NDS)-0833, 2021). A site's number counts its element's sites in the structure's order.", "The isomer shift is against InSb, from the density at the nucleus by a straight line that is fitted to the measured shifts of 16 sites. In our tests that line put InSb itself at +0.47 mm/s, and not at zero. How well it ranks similar crystals hasn't been tested.", "Spin–orbit coupling is left out, which can move the gradients at and beside Bi and Sb. In our tests it moved some heavy elements' by next to nothing, and Bi's in Bi₂Se₃ by over half.", "Where the asymmetry is near 1, the signs and Vzz's axis say little."], "caution": "The crystal's structure or ground state is in some doubt; see the notes after the results.", "values": {"sites": {"Sb1": {"isomer_shift_mm_per_s": -2.21, "quadrupole_coupling_mm_per_s": -5.76, "Vzz_1e21_V_per_m2": 13.1, "asymmetry": 0.57, "Vzz_axis": "at 86° to its shortest bond (to Cd)"}, "Sb2": {"isomer_shift_mm_per_s": -1.74, "quadrupole_coupling_mm_per_s": -7.42, "Vzz_1e21_V_per_m2": 16.9, "asymmetry": 0.91, "Vzz_axis": "towards a neighbouring Bi"}}, "mean_isomer_shift_mm_per_s": -1.98}, "structure": {"cell": {"a": 4.459, "b": 6.321, "c": 6.393, "alpha": 81.84, "beta": 74.68, "gamma": 74.43}, "sites": [["Cd", "1a", 0, 0, 0], ["Cd", "1a", 0.0344, 0.6888, 0.653], ["Bi", "1a", 0.5306, 0.4385, 0.9033], ["Bi", "1a", 0.9931, 0.3468, 0.3372], ["Sb", "1a", 0.5031, 0.0773, 0.6016], ["Sb", "1a", 0.4957, 0.7832, 0.2471]], "relaxed_in": "r²SCAN+rVV10", "starting_structure": "a calculated one from the Alexandria database"}, "ground_state": {"method": "r²SCAN+rVV10", "program": "dft", "energy_above_hull_meV_per_atom": 110, "magnetic_order": "none"}, "notes_on_the_results": {"notes": ["By Löwdin's projections, Sb1's valence shell holds 1.83 s and 3.58 p electrons, of which the p orbital along the axis of Vzz holds 1.05 electrons, and the two across it 1.27 each on average; Sb2's valence shell holds 1.84 s and 3.74 p electrons, of which the p orbital along the axis of Vzz holds 1.04 electrons, and the two across it 1.35 each on average. These counts move charge from anions to cations, so they compare only between sites with like neighbours, and to about 0.03 electron. In our tests such counts followed large changes of a gradient, but not always those of about 10%. In a few test crystals an s electron was worth about −19 mm/s of shift, and a p electron +1.", "The remaining notes are on the crystal's structure and ground state.", "Started from a learned potential's guess instead, DFT relaxes the crystal into another form, with space group P1 and 30.38 Å³ per atom, which is 6 meV per atom lower, and which the energy above the hull doesn't count."]}, "run_times": {"this_property": ["r²SCAN+rVV10 single point with electric field gradients, 2 runs (6 atoms): 36 s (1,260 k-points) and 59 s (2,592 k-points) on 16 vCPUs (AMD EPYC).", "r²SCAN+rVV10 single point (6 atoms, 600 k-points): 27 s on 16 vCPUs (AMD EPYC).", "Together these used 33 vCPU-minutes."]}}